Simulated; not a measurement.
{"series": "Rh adatoms on α-cristobalite SiO₂(101), with different endings", "what_changes": "the surface's ending", "about": "These values are gathered from the members' own records, and the series may have further members that aren't given here. A pair of members is compared in the methods that have both. The methods disagree on it if two put it in opposite orders, each by more than any stated margin, and it's otherwise too close to tell if one is within that margin. Signs are counted likewise. A percentage is null where the mean size is within the margin. Agreement between methods doesn't show that they're right.", "quantities": [{"quantity": "adsorption energy, in eV", "methods_and_checks": ["Plane-wave PAW in the DFT code. Sites and paths were searched on a learned potential that was corrected to each member's first method, and were converged in every semilocal one, while any hybrid's values are single points. An adsorption energy is from the clean slab and the free atom, and is negative where the atom binds. Against 26 measured adsorption energies of metal atoms, nearly all on metals, r²SCAN+rVV10's median error is 26% (0.53 eV; always guessing the measured median gives 15%), and it binds too strongly in 21. That misses our mark of 10%."], "members": [{"member": "α-cristobalite SiO₂(101) with 4.9 Si–CH₃ per nm²", "note": "Its own record lists a doubt, and the adatom is only metastable on the surface. A rearranged structure has an adsorption energy of -2.10 eV in r²SCAN+rVV10. Its lowest site has opened a bond of the surface's caps.", "r²SCAN+rVV10": -1.976, "rev-vdW-DF2": -2.103, "PBEsol": -2.733, "HSE06+D3(BJ)": -1.587}, {"member": "α-cristobalite SiO₂(101) with 4.9 single silanols per nm²", "note": "Its own record lists a doubt. Its lowest site has opened a bond of the surface's caps.", "r²SCAN+rVV10": -2.208, "rev-vdW-DF2": -2.304, "PBEsol": -2.638, "HSE06+D3(BJ)": -1.751}], "agreement": {"margin": 0.02, "all methods": {"on_each_member's_sign": {"agree": 2, "disagree": 0}, "on_each_pair's_order": {"agree": 0, "disagree": 1}}, "rev-vdW-DF2 against r²SCAN+rVV10": {"on_each_member's_sign": {"agree": 2, "disagree": 0}, "on_each_pair's_order": {"agree": 1, "disagree": 0}, "mean_difference": -0.111, "mean_absolute_difference_as_percent_of_the_mean_size": 5.3, "mean_absolute_difference_in_changes_between_members_as_percent_of_their_mean_size": 13.4}, "PBEsol against r²SCAN+rVV10": {"on_each_member's_sign": {"agree": 2, "disagree": 0}, "on_each_pair's_order": {"agree": 0, "disagree": 1}, "mean_difference": -0.593, "mean_absolute_difference_as_percent_of_the_mean_size": 28.4, "mean_absolute_difference_in_changes_between_members_as_percent_of_their_mean_size": 140.9}, "HSE06+D3(BJ) against r²SCAN+rVV10": {"on_each_member's_sign": {"agree": 2, "disagree": 0}, "on_each_pair's_order": {"agree": 1, "disagree": 0}, "mean_difference": 0.423, "mean_absolute_difference_as_percent_of_the_mean_size": 20.2, "mean_absolute_difference_in_changes_between_members_as_percent_of_their_mean_size": 29.3}}}]}